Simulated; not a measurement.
{"formula": "Ti12SnSb3", "space_group": "Pmmm", "property": "magnetic moments under pressure", "method": {"name": "r²SCAN, from cells of slightly less and more volume with the shape and atoms relaxed, at 0 K", "program": "dft", "known_error": "In our tests of r²SCAN on three strongly magnetic metals, the net moment's fall with pressure was within 12% of the measured one in two of them, but three times too small in YFe₂, and in 29 crystals whose d ln m/d ln V was 1 or more, another meta-GGA found no magnetic order in half, and typically differed by a factor of two in the rest."}, "notes": ["The values leave out spin–orbit coupling.", "The remaining notes are on the crystal's structure and ground state.", "r²SCAN can give a metal moments that are too large, or that the real one lacks, and can choose the wrong order."], "structure": {"cell": {"a": 5.235, "b": 5.243, "c": 10.47}, "sites": [["Ti", "2m", 0, 0.2518, 0], ["Ti", "2n", 0, 0.2496, 0.5], ["Ti", "2s", 0.5, 0, 0.1252], ["Ti", "2s", 0.5, 0, 0.3753], ["Ti", "4x", 0.2513, 0.5, 0.2509], ["Sn", "1f", 0.5, 0.5, 0], ["Sb", "1h", 0.5, 0.5, 0.5], ["Sb", "2q", 0, 0, 0.2501]], "relaxed_in": "r²SCAN", "starting_structure": "a calculated one from the Alexandria database"}, "values": {"log_moment_slope_with_log_volume": 1.8, "hydrostatic_bulk_modulus_GPa": 116}, "ground_state": {"method": "r²SCAN", "program": "dft", "energy_above_hull_meV_per_atom": 3, "magnetic_order": "ferromagnetic"}, "notes_on_the_results": {"notes": ["With 2% less and more volume (steps of 0.02 in ln V), and the shape and atoms relaxed, in the same magnetic order, the pressure changes by +2.41 and −2.25 GPa, which is a bulk modulus of 116 GPa. Each 1% of volume changes a by 0.34%, b by 0.32% and c by 0.34%.", "The integral of the spin density's size, which is 0.71 μB per atom, changes by −4.08% when squeezed and by +3.13% when stretched, so d ln m/d ln V is 1.80. The net moment changes by −0.434 and +0.327 μB per formula unit."]}, "run_times": {"this_property": ["r²SCAN relaxation in a fixed cell, 8 runs (16 atoms, 294 k-points, spin-polarised): from 77 s to 3.5 min (both of those: 4 steps) on 16 vCPUs, summing to 18 min."]}}